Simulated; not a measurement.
{"formula": "Zr2TaMo", "space_group": "P4mm", "property": "relaxed structure and formation energy", "method": {"name": "r²SCAN", "program": "dft", "known_error": "On alloys and other crystals with few anions or none in our tests, it missed measured formation enthalpies by 0.05 eV per atom and volumes by 1.5% on average. Its competing phases and elements may have used any of our builds. Put on one zero, their energies agreed within 0.13 meV per atom in nine of ten, but about one magnetic run in fifty ended in another state."}, "notes": ["A learned potential took the relaxation's first steps, and DFT finished it. No distortion of lower symmetry was looked for, except any that an order of spins or orbitals brings, so the crystal may be unstable against one.", "The values with spin–orbit coupling rest on a further run, with no atom moved. All the others leave it out.", "The hull is built from a list of measured and predicted phases of these elements, in the same method. Most of those were relaxed by a learned potential and then loosely by DFT, which in a few left the potential's cell as it was.", "In our tests the cohesive energies of 22 transition metals missed by 0.4 eV per atom on average, and a compound carries its elements' errors in proportion.", "The states at the Fermi level are averaged over about 0.1 eV.", "A label such as Zr1 counts that element's sites, in the structure's order.", "The formation energy is relative to ω-Zr (lower in r²SCAN than its usual form), bcc Ta and bcc Mo.", "Our list of phases has no other structure of this formula, so none was compared."], "values": {"formation_energy_eV_per_atom": 0.009, "energy_above_hull_meV_per_atom": 108, "cohesive_energy_eV_per_atom": 6.23, "band_gap_eV": 0.0, "states_at_fermi_level_per_eV_per_atom": 1.2, "unenhanced_sommerfeld_coefficient_mJ_per_K2_per_mol_of_atoms": 2.83, "density_g_per_cm3": 9.65, "volume_Å3_per_atom": 19.76, "magnetic_order": "none", "formation_energy_with_spin_orbit_eV_per_atom": 0.007, "band_gap_with_spin_orbit_eV": 0.0, "states_at_fermi_level_with_spin_orbit_per_eV_per_atom": 1.18, "dimensions_of_bonding": 3, "is_polar": true, "nearest_neighbours_Å": {"Ta–Mo": 2.73, "Zr–Mo": 2.9, "Zr–Ta": 3.04}, "neighbours": {"Zr1": "4 Mo at 2.90 Å, 1 Ta at 3.16 Å and 8 Zr (4 at 3.18 and 4 at 3.30 Å)", "Zr2": "4 Ta at 3.04 Å, 8 Zr (4 at 3.18 and 4 at 3.30 Å) and 1 Mo at 3.38 Å", "Ta": "4 Mo at 2.73 Å, 5 Zr (4 at 3.04 and 1 at 3.16 Å) and 4 Ta at 3.30 Å", "Mo": "4 Ta at 2.73 Å, 5 Zr (4 at 2.90 and 1 at 3.38 Å) and 4 Mo at 3.30 Å"}, "lowest_mixture_of_other_formulas": [{"formula": "TaMo", "space_group": "Pm-3m", "share_of_atoms": 0.5, "formation_energy_eV_per_atom": -0.199, "structure_is_from": "OQMD"}, {"formula": "Zr", "share_of_atoms": 0.5}], "energy_above_that_mixture_meV_per_atom": 108}, "structure": {"cell": {"a": 3.297, "c": 7.27}, "sites": [["Zr", "1a", 0, 0, 0], ["Zr", "1b", 0.5, 0.5, 0.2973], ["Ta", "1a", 0, 0, 0.5659], ["Mo", "1b", 0.5, 0.5, 0.7623]], "relaxed_in": "r²SCAN", "before_relaxation": {"source": "a calculated one from the Alexandria database", "space_group": "P4mm", "cell": {"a": 3.302, "c": 7.279}, "sites": [["Zr", "1a", 0, 0, 0], ["Zr", "1b", 0.5, 0.5, 0.2948], ["Ta", "1a", 0, 0, 0.5621], ["Mo", "1b", 0.5, 0.5, 0.7617]]}}, "notes_on_the_results": {"notes": ["No lower state came from starting with parallel or opposed spins."]}, "run_times": {"relaxation_and_ground_state": ["The learned potential PET-MAD, first guess at the structure, which DFT may not use (4 atoms): 12 s on 4 vCPUs (AMD EPYC).", "r²SCAN single point, 19 runs: from 6 s (4 atoms, 512 k-points, light settings) to 31 s (8 atoms, 192 k-points, spin-polarised, light settings) on 4 vCPUs, summing to 4.4 min.", "r²SCAN relaxation (4 atoms, 486 k-points, 6 steps): 30 s on 4 vCPUs (Intel Xeon).", "r²SCAN relaxation (4 atoms, 2,700 k-points, 5 steps): 18 s on 16 vCPUs (AMD EPYC).", "r²SCAN single point with band energies (4 atoms, 576 k-points, bands at 256 k-points): 13 s on 4 vCPUs (AMD EPYC).", "r²SCAN single point with density of states (4 atoms, 2,000 k-points): 49 s on 4 vCPUs (Intel Xeon).", "r²SCAN+SOC single point with density of states (4 atoms, 2,000 k-points): 26 s on 16 vCPUs (AMD EPYC).", "Together these used 36 vCPU-minutes."]}}